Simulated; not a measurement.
{"formula": "NaIn(TeO3)2", "space_group": "Pbca", "property": "relaxed structure and ground state", "method": {"name": "revPBE", "program": "dft", "in_general": "The crystal is relaxed with density functional theory in a plane-wave PAW code, using revPBE, a GGA functional, with spin. DFT starts from a learned potential's guess (PET-MAD or PET-OMat) where that lies near the starting structure, and from the starting structure too where the guess goes far. A few collinear magnetic orders are tried wherever a moment survives, and the relaxation keeps the starting symmetry unless such an order lowers it. All this is at 0 K, for perfectly ordered crystals, without zero-point energy, spin–orbit coupling, a Hubbard U or long-range dispersion forces."}, "values": {"volume_Å3_per_atom": 16.47, "density_g_per_cm3": 4.93, "formation_energy_eV_per_atom": -1.178, "band_gap_eV": 2.94, "least_direct_gap_eV": 2.94, "magnetic_order": "none"}, "structure": {"cell": {"a": 8.599, "b": 14.034, "c": 10.919}, "sites": [["Na", "8c", 0.1101, 0.146, 0.2701], ["In", "8c", 0.2054, 0.0144, 0.0041], ["Te", "8c", 0.0277, 0.0772, 0.7182], ["Te", "8c", 0.1547, 0.7473, 0.0211], ["O", "8c", -0.0004, 0.5106, 0.6264], ["O", "8c", 0.0973, 0.7338, 0.6848], ["O", "8c", 0.1067, 0.5324, 0.1339], ["O", "8c", 0.1643, 0.1683, 0.0476], ["O", "8c", 0.1816, 0.5527, 0.8319], ["O", "8c", 0.234, 0.1375, 0.4824]], "relaxed_in": "revPBE", "starting_structure": "a measured one from the Crystallography Open Database", "before_relaxation": {"space_group": "Pbca", "cell": {"a": 8.265, "b": 13.568, "c": 10.673}, "sites": [["Na", "8c", 0.1225, 0.145, 0.2648], ["In", "8c", 0.2052, 0.013, 0.0023], ["Te", "8c", 0.0307, 0.0799, 0.7187], ["Te", "8c", 0.1513, 0.7446, 0.0192], ["O", "8c", 0.0008, 0.5136, 0.6263], ["O", "8c", 0.1062, 0.7336, 0.6857], ["O", "8c", 0.1076, 0.533, 0.1338], ["O", "8c", 0.1596, 0.1678, 0.0417], ["O", "8c", 0.1824, 0.5548, 0.8313], ["O", "8c", 0.2391, 0.139, 0.4761]]}}, "measured": ["Measured at 298 K: a = 8.265 Å, b = 13.568 Å and c = 10.673 Å (Bae et al., Inorganic Chemistry, 2014; COD 4341254). The relaxed volume is 10.1% larger. In the measured cell, the relaxed fractional coordinates put every atom within 0.12 Å of its measured place."], "notes_on_the_results": {"notes": ["Relaxed NaIn(TeO₃)₂: space group Pbca, 80 atoms in the primitive cell, 16.47 Å³ per atom, 4.93 g/cm³", "Neighbours: Na has 7 O at 2.49 to 3.17 Å [1 more O at 3.27 Å]. In has 6 O at 2.16 to 2.27 Å [InO₆ octahedron, angles 76 to 103°]. Te1 and Te2 have 3 O at 1.87 to 1.95 Å [TeO₃ trigonal pyramid]. O1 has 1 Te at 1.95 Å, 2 In at 2.24 and 2.27 Å and 1 Na at 2.86 Å. O2 has 1 Te at 1.87 Å and 2 Na at 2.50 and 3.17 Å. O3, O4 and O6 have 1 Te at 1.92 to 1.93 Å, 1 In at 2.16 to 2.24 Å and 1 Na at 2.49 to 2.67 Å. O5 has 1 Te at 1.91 Å, 1 In at 2.18 Å (Te–O–In 135°) and 1 Na at 2.93 Å. The shortest Na–Te distance is 3.35 Å, Na–In 3.54 Å and In–In 3.56 Å.", "Formation energy: −1.178 eV per atom, from bcc Na (space group Im-3m), tetragonal In (space group I4/mmm), trigonal Te (space group P3_121) and O₂ molecules.", "Magnetism: no moments survive from a start with parallel spins.", "Band gap (revPBE): 2.94 eV, direct, at Γ."]}, "run_times": {"this_calculation": ["The learned potential PET-MAD, first guess at the structure, which DFT may not use (80 atoms): 17 s on 4 vCPUs (AMD EPYC).", "revPBE single point, 2 runs (80 atoms): 23 s (12 k-points, spin-polarised) and 28 s (36 k-points) on 16 vCPUs (AMD EPYC).", "revPBE relaxation (80 atoms, 12 k-points, 9 steps): 84 s on 16 vCPUs (Intel Xeon).", "revPBE single point with band energies, 3 runs (80 atoms, 8 k-points): from 16 s (bands at 5 k-points) to 71 s (bands at 52 k-points) on 16 vCPUs, summing to 2.1 min.", "Together these used 71 vCPU-minutes."]}}